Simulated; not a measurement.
{"formula": "CaZn2Sb2", "space_group": "P-3m1", "property": "point defect", "of": {"defect": "Al on Zn's site"}, "method": {"name": "HSE06 supercell at one k-point, with the atoms held where r²SCAN+rVV10 left them after a search in PBEsol, and corrected for its size", "program": "VASP 6.6.1, with our DFT code for the band gap and the permittivities, and pydefect 0.10.1 for the correction"}, "notes": ["Charges from +1 to −1 were calculated, in a supercell of 50 atoms whose images lie 10.7 Å apart. There, at one mean-value k-point, away from Γ, VASP relaxed eight defect structures with PBEsol, and then, with r²SCAN+rVV10, the best at each charge that the defect held. A relaxation stops, often at its first step in the second functional, once it is predicted to gain under 4 meV more in the first or 8 meV in the second, and that gain is counted. One that runs out of steps may have up to 50 meV left. The size correction (after Kumagai and Oba) uses a static permittivity of 19 to 22 by axis, from our DFT code's perturbation theory with r²SCAN. That functional gives this crystal a direct gap of only 0.16 eV, so the permittivity is a rough one, from a coarse k-mesh that avoids the points of high symmetry.", "Only the nearest neighbours are listed, so longer bonds may be left out.", "A shallow level's depth isn't the hybrid's own, since the model takes its mass and permittivity from the study in r²SCAN.", "The remaining notes are on the crystal's structure and ground state.", "With spin–orbit coupling a gap in r²SCAN+rVV10 is usually too narrow, so it needn't be nearer the real one than the gap without."], "caution": "Some of these results are doubtful; see the notes after them.", "values": {"host_band_gap_eV": 0.5, "stable_charges": [1, 0], "further_charges_may_be_stable": true, "transition_levels": [{"charges": "+1/0", "above_valence_band_eV": 0.5, "below_conduction_band_eV": 0.0, "kind": "shallow donor"}]}, "structure": {"cell": {"a": 4.42, "c": 7.413}, "sites": [["Ca", "1a", 0, 0, 0], ["Zn", "2d", "1/3", "2/3", 0.3684], ["Sb", "2d", "1/3", "2/3", 0.7422]], "relaxed_in": "r²SCAN+rVV10", "starting_structure": "a measured one from the Crystallography Open Database"}, "ground_state": {"method": "r²SCAN+rVV10", "program": "our DFT code", "energy_above_hull_meV_per_atom": 0, "magnetic_order": "none"}, "notes_on_the_results": {"notes": ["VASP then ran HSE06 on two of the defect's structures and on the perfect cell, with the atoms held. Those are the states that were stable in r²SCAN or might become so, and the hybrid hasn't tested any other charge. The valence-band top is the perfect cell's highest level, moved by r²SCAN's step from its k-point to the true top, and the gap of 0.5 eV is HSE06's by our DFT code. Spin–orbit coupling is left out, and may narrow that gap by up to a few tenths of an eV.", "As the Fermi level rises through the gap, the defect's charge goes from +1 to 0. (+1/0) is shallow: no deeper state of its electron was found, and a hydrogen-like model with a calculated band mass of 0.17 free-electron masses binds it by under 0.01 eV. No negative state was found to be stable in the gap.", "Counting from the valence-band top, the study from r²SCAN+rVV10's energies, in the same gap, has (+1/0) shallow, under 0.01 eV from the conduction-band bottom by a hydrogen-like model.", "At a charge of +1, it has 4 Sb at 2.68 to 2.71 Å and 3 Zn at 3.23 to 3.27 Å, where Zn had 4 Sb at 2.68 to 2.77 Å and 3 Zn at 3.21 Å.", "In HSE06 some of the charge is in a band at a charge of 0, so that state is left out.", "At a charge of −1 the extra electrons spread widely from each of the search's usual starting structures that settled in PBEsol, whose conduction band lies too low. So three distorted starting structures were relaxed again at a k-point where that band lies 0.48 eV higher. None gave a settled structure with those electrons localised in the gap. A DX centre isn't ruled out.", "These further numbers aren't settled. A state at a charge of 0 isn't counted, since some of the charge is in a band. If it is counted, then by HSE06's own states, at +1 and 0, (+1/0) lies 0.11 eV inside the conduction band. The energy of so spread an electron depends on the cell. At its one k-point, the perfect crystal's lowest empty level lies 0.40 eV above the conduction-band bottom, and the electron gains up to 0.10 eV by exchange with itself.", "The remaining notes are on the crystal's structure and ground state.", "In r²SCAN+rVV10, a gap as narrow as this crystal's is often half the real one, or less."], "on_the_method": {"known_error": "Twenty donors' levels were 0.13 eV from measured ones on average, but the eight deeper than 0.1 eV were 0.3 off and the worst 1.2."}}, "run_times": {"this_property": ["Our DFT code, r²SCAN single point, 2 runs (5 atoms): 6 s (75 k-points) and 7 s (375 k-points) on 4 vCPUs (AMD EPYC).", "Our DFT code, r²SCAN single point with band energies, 3 runs (5 atoms, 240 k-points): from 7 s (bands at 3 k-points) to 18 s (bands at 139 k-points) on 4 vCPUs, summing to 33 s.", "Our DFT code, HSE06 single point (5 atoms, 144 k-points): 20 s on 16 vCPUs (AMD EPYC).", "Our DFT code, HSE06 single point with band energies (5 atoms, 144 k-points, bands at 4 k-points): 43 s on 16 vCPUs (AMD EPYC).", "Our DFT code, r²SCAN single point with band energies (5 atoms, 196 k-points, bands at 4 k-points): 7 s on 4 vCPUs (AMD EPYC).", "Our DFT code, r²SCAN DFPT permittivity and Born charges with their ground state (5 atoms, 75 k-points): 2.3 min on 4 vCPUs (AMD EPYC).", "Our DFT code, r²SCAN DFPT Γ-point phonons with their ground state (5 atoms, 75 k-points): 4.5 min on 4 vCPUs (AMD EPYC).", "pydefect, finite-size charge corrections, 8 runs: 2 to 3 s each on 4 vCPUs (AMD EPYC), summing to 18 s.", "Its runs, timed or not, include those on the perfect crystal, and the semilocal search for the defect's structures."]}}